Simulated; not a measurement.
{"formula": "Sc4SeS5", "space_group": "C2/m", "property": "point defect", "of": {"defect": "Se vacancy"}, "method": {"name": "DD-RSH-CAM supercell at one k-point, with the atoms held where r²SCAN left them after a search in PBEsol, and corrected for its size", "program": "VASP 6.6.1, with our DFT code for the band gap and the permittivities, and pydefect 0.10.1 for the correction", "known_error": "Seven anion vacancies' levels were 0.2 eV from measured ones on average."}, "notes": ["Those differ slightly, which adds to the error of any difference between the runs, and can by itself fail a check.", "Charges from +2 to 0 were calculated, in a supercell of 50 atoms whose images lie 9.8 Å apart. There, at one mean-value k-point, away from Γ, VASP relaxed five defect structures with PBEsol, and then, with r²SCAN, the best at each charge that the defect held. A relaxation stops, often at its first step in the second functional, once it is predicted to gain under 4 meV more in the first or 8 meV in the second, and that gain is counted. One that runs out of steps may have up to 50 meV left. The size correction (after Kumagai and Oba) uses a static permittivity of 14 to 21 by axis, from our DFT code's perturbation theory with r²SCAN. That functional gives this crystal a direct gap of only 0.44 eV, so the permittivity is a rough one, from a coarse k-mesh that avoids the points of high symmetry.", "A shallow level's depth isn't the hybrid's own, since the model takes its mass and permittivity from the study in r²SCAN."], "caution": "Some of these results are doubtful; see the notes after them.", "structure": {"cell": {"a": 16.132, "b": 3.732, "c": 7.65, "beta": 105.49}, "sites": [["Sc", "4i", 0.1809, 0, 0.1175], ["Sc", "4i", 0.495, 0, 0.7297], ["Se", "2a", 0, 0, 0], ["S", "2c", 0, 0, 0.5], ["S", "4i", 0.3386, 0, 0.1343], ["S", "4i", 0.3379, 0, 0.674]], "relaxed_in": "r²SCAN", "starting_structure": "a calculated one from the Alexandria database"}, "values": {"host_band_gap_eV": 1.28, "stable_charges": [2, 1, 0], "further_charges_may_be_stable": true, "transition_levels": [{"charges": "+2/+1", "above_valence_band_eV": 1.21, "below_conduction_band_eV": 0.07, "kind": "shallow donor"}, {"charges": "+1/0", "above_valence_band_eV": 1.26, "below_conduction_band_eV": 0.02, "kind": "shallow donor"}]}, "ground_state": {"method": "r²SCAN", "program": "our DFT code", "energy_above_hull_meV_per_atom": 95, "magnetic_order": "none"}, "notes_on_the_results": {"notes": ["VASP then ran DD-RSH-CAM on two of the defect's structures and on the perfect cell, with the atoms held. Those are the states that were stable in r²SCAN or might become so, and the hybrid hasn't tested any other charge. The valence-band top is the perfect cell's highest level, moved by r²SCAN's step from its k-point to the true top, and the gap of 1.3 eV is DD-RSH-CAM's by our DFT code. DD-RSH-CAM's share of exact exchange falls from 100% at short range to 14% at long range, which is the inverse of the crystal's electronic permittivity, and is half way between at 0.4 Å.", "As the Fermi level rises through the gap, the defect's charge goes from +2 to +1, then 0. (+2/+1) is shallow: no deeper state of its electron was found, and a hydrogen-like model with a calculated band mass of 0.44 free-electron masses binds it by roughly 0.071 eV. (+1/0) is shallow: no deeper state of its electron was found, and a hydrogen-like model with a calculated band mass of 0.44 free-electron masses binds it by roughly 0.018 eV. No negative state was found to be stable in the gap.", "Counting from the valence-band top, the study from r²SCAN's energies, in HSE06's gap of 1.0 eV, has (+2/+1) shallow, about 0.071 eV from the conduction-band bottom by a hydrogen-like model; (+1/0) shallow, about 0.018 eV from the conduction-band bottom by a hydrogen-like model.", "At a charge of +2, its 6 nearest Sc (at first 2.77 to 2.82 Å away) move about 0.2 Å outwards.", "No run was made at a negative charge, since the search stops where PBEsol shows no level of the defect's own for more electrons, so such a state isn't ruled out.", "The study in r²SCAN has these doubts, which the hybrid hasn't tested. With the Fermi level at the valence-band top, S on Se's site and a distant vacancy of S together cost 2.1 eV less, so there this vacancy may turn into such a pair.", "The remaining notes are on the crystal's structure and ground state.", "In r²SCAN, a gap as narrow as this crystal's is often half the real one, or less."]}, "run_times": {"this_property": ["Our DFT code, r²SCAN DFPT permittivity and Born charges with their ground state (10 atoms, 200 k-points, further k-points of its own for the field's response): 59 s on 16 vCPUs (AMD EPYC).", "Our DFT code, RPA@r²SCAN dielectric matrix at one q-point with its ground state (10 atoms, 3 k-points, 926 empty bands, 150 eV screening cutoff): 13 s on 16 vCPUs (AMD EPYC).", "Our DFT code, DD-RSH-CAM single point (10 atoms, 80 k-points): 1.8 min on 16 vCPUs (AMD EPYC).", "Our DFT code, DD-RSH-CAM's screened stand-in single point with band energies (10 atoms, 80 k-points, bands at 2 k-points): 2.9 min on 16 vCPUs (AMD EPYC).", "Our DFT code, r²SCAN single point (10 atoms, 36 k-points): 7 s on 4 vCPUs (AMD EPYC).", "Our DFT code, HSE06 single point with band energies (10 atoms, 80 k-points, bands at 2 k-points): 2.3 min on 16 vCPUs (AMD EPYC).", "Our DFT code, r²SCAN single point with band energies (10 atoms, 96 k-points, bands at 4 k-points): 12 s on 4 vCPUs (AMD EPYC).", "Our DFT code, r²SCAN DFPT permittivity and Born charges with their ground state (10 atoms, 36 k-points): 82 s on 16 vCPUs (AMD EPYC).", "Our DFT code, r²SCAN DFPT Γ-point phonons with their ground state (10 atoms, 36 k-points): 5.0 min on 16 vCPUs (AMD EPYC).", "pydefect, finite-size charge corrections, 7 runs: 2 to 4 s each on 4 vCPUs, summing to 18 s.", "Its runs, timed or not, include those on the perfect crystal, and the semilocal search for the defect's structures."]}}